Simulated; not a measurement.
{"material": "CaSnO₃/LaScO₃ on LaScO₃(001)", "family": "junctions of perovskite oxides", "design": {"substrate": "LaScO3", "face": "001", "first": "CaSnO3", "second": "LaScO3"}, "junction": "CaSnO₃/LaScO₃ on LaScO₃(001)", "structure": "perovskite", "substrate": "LaScO₃", "face": "(001)", "method": {"program": "dft", "version": "0.2.0 for most permittivities and relaxations of superlattices", "settings": "PAW at 520 eV. Each layer is relaxed in r²SCAN as a strained bulk crystal. Its band edges are those of a dielectric-dependent hybrid, which is PBE0 with its share of exact exchange set once to the inverse of the layer's electronic permittivity in r²SCAN. r²SCAN adds the shifts from a finer k-mesh and from spin–orbit coupling. The potentials at the atoms of an r²SCAN superlattice line up the two layers, whose middles are held while the interfaces relax, and the barriers are the mean of its two interfaces'."}, "check_against_measurements": {"summary": "The barrier for holes was compared with five measured junctions (Schafranek et al., 2011; Treske et al., 2015; Baniecki et al., 2017; Kim et al., 2019; Hoffmann et al., 2026), which are too few for a verdict. Two of the five are photoemission values that their authors think 0.3 and 0.4 eV too small, and two more junctions were left out since laboratories disagree. Its mean error was 0.58 eV in a value, more than the measured values' mean size of 0.34 eV, and 0.43 eV in a change between two junctions, which beats predicting no change (0.73 eV) only through one of the five. Two barriers calculated as 1.1 eV were measured as 0.16 and 0.30 eV, and one calculated as −0.54 eV as 0.15 eV. HSE06, which hadn't been chosen beforehand, did better on the same five, with 0.37 eV in a value and 0.16 eV in a change. The barrier for electrons did worse than predicting no change, with a mean error of 1.2 eV on six junctions, whose values were derived from valence offsets and gaps, or from tunnelling fits that their authors call underestimates (Kim et al., 2017 and 2019; Cho et al., 2021). Alloys and the gaps are unchecked.", "properties": {"barrier for holes": {"bar": "missed, with too few cases, an error in a change of 0.43 eV, against a bar of 0.35 and 0.73 for predicting no change, and an error in a value of 0.58 eV, against a bar of 0.17", "least_change_taken_as_resolved": "0.75 eV"}}, "failed": {"barrier for electrons": "an error in a change of 0.83 eV, against a bar of 0.13 and 0.27 for predicting no change"}}, "warnings": "An alloy is one small ordered cell, the interfaces are undoped, and the atoms don't vibrate. Whether a layer could be grown, or would relax its strain, separate or take another structure, is untested. Each bulk layer keeps a centre of inversion, so a ferroelectric is calculated unpolarised. The superlattice's free planes can polarise. In five junctions with a titanate, barring their moves in the plane changed the r²SCAN line-up by up to 0.05 eV. Relaxed in the DFT code's r²SCAN, eleven alloys' lattice constants lay from 0.1% below to 0.8% above the interpolated ones, so an alloy's strains can be out by that much. Two B cations in equal amounts are in rock-salt order, whose gap may be far from a random alloy's. The layers share an AO plane at one interface and a BO₂ plane at the other, and the barriers are the mean of the two. Those planes leave no charge even where the cations' valences differ, so any electron gas is left out.", "definitions": "The barrier for electrons is the second layer's conduction edge less the first's, and that for holes is the first's valence edge less the second's. Of the four methods, the last is the result, and the only one that the check against measurements speaks of. The substrate only sets the lattice in the plane. Strain is positive under tension, against a lattice that in an alloy is interpolated linearly between calculated ones.", "barriers_from_the_first_layer_into_the_second_eV": {"r²SCAN": {"electrons": 1.913, "holes": -0.407}, "HSE06": {"electrons": 2.436, "holes": -0.474}, "dielectric-dependent hybrid": {"electrons": 2.323, "holes": -0.677}, "that hybrid with spin–orbit coupling": {"electrons": 2.327, "holes": -0.688}}, "calculated_alignment": "staggered (type II)", "layers": [{"material": "CaSnO₃", "is_an_ordered_model_of_an_alloy": false, "strains_along_the_cell_vectors_in_the_plane_percent": [2.5, 2.5], "principal_strains_in_the_plane_percent": [2.5, 2.5], "strain_along_the_growth_percent": -1.69, "mean_bonds_A": {"Sn–O": 2.084}, "mean_B_O_B_angles_degrees": {"in the plane": 149.2, "across the plane": 143.5}, "electronic_permittivity_r2scan": 4.02, "share_of_exact_exchange": 0.249, "orbitals_of_the_edges_r2scan": {"valence": {"O 2p": 0.992, "Sn 4d": 0.005}, "conduction": {"O 2s": 0.23, "O 2p": 0.249, "Sn 5s": 0.378, "Ca 3s": 0.006, "Ca 4s": 0.137}}, "gap_eV": {"r²SCAN": 2.93, "HSE06": 3.814, "dielectric-dependent hybrid": 4.525, "that hybrid with spin–orbit coupling": 4.529}, "structure_before_relaxing_A": {"symbols": ["O", "O", "O", "O", "O", "O", "O", "O", "O", "O", "O", "O", "Sn", "Sn", "Sn", "Sn", "Ca", "Ca", "Ca", "Ca"], "cell": [[5.733, 0.0, 0.0], [0.0, 5.733, 0.0], [0.0, 0.0, 7.792545]], "positions": [[1.289925, 1.576575, -0.194831], [4.156425, 1.289925, 0.194831], [1.576575, 4.443075, -0.194831], [4.443075, 4.156425, 0.194831], [0.286625, 0.0, 1.948136], [2.579875, 2.8665, 1.948136], [1.289925, 1.576575, 4.091103], [4.156425, 1.289925, 3.701442], [1.576575, 4.443075, 4.091103], [4.443075, 4.156425, 3.701442], [-0.286625, 0.0, 5.844409], [3.153125, 2.8665, 5.844409], [0.0, 0.0, 0.0], [2.8665, 2.8665, 0.0], [0.0, 0.0, 3.896272], [2.8665, 2.8665, 3.896272], [2.8665, 0.0, 1.948136], [0.0, 2.8665, 1.948136], [2.8665, 0.0, 5.844409], [0.0, 2.8665, 5.844409]]}, "structure_after_relaxing_A": {"symbols": ["O", "O", "O", "O", "O", "O", "O", "O", "O", "O", "O", "O", "Sn", "Sn", "Sn", "Sn", "Ca", "Ca", "Ca", "Ca"], "cell": [[5.733, 0.0, 0.0], [0.0, 5.733, 0.0], [0.0, 0.0, 7.775096]], "positions": [[1.162211, 1.695775, 7.363297], [4.028711, 1.170725, 0.411799], [1.704289, 4.562275, 7.363297], [4.570789, 4.037225, 0.411799], [0.599198, 0.22941, 1.943774], [2.267302, 3.09591, 1.943774], [1.162211, 1.695775, 4.299347], [4.028711, 1.170725, 3.475749], [1.704289, 4.562275, 4.299347], [4.570789, 4.037225, 3.475749], [5.133802, -0.22941, 5.831322], [3.465698, 2.63709, 5.831322], [0.0, -0.0, -0.0], [2.8665, 2.8665, -0.0], [0.0, -0.0, 3.887548], [2.8665, 2.8665, 3.887548], [2.927768, -0.27371, 1.943774], [-0.061268, 2.59279, 1.943774], [2.805232, 0.27371, 5.831322], [0.061268, 3.14021, 5.831322]]}}, {"material": "LaScO₃", "is_an_ordered_model_of_an_alloy": false, "strains_along_the_cell_vectors_in_the_plane_percent": [0.0, 0.0], "principal_strains_in_the_plane_percent": [0.0, 0.0], "strain_along_the_growth_percent": -0.12, "mean_bonds_A": {"Sc–O": 2.104}, "mean_B_O_B_angles_degrees": {"in the plane": 149.3, "across the plane": 147.5}, "electronic_permittivity_r2scan": 4.64, "share_of_exact_exchange": 0.216, "orbitals_of_the_edges_r2scan": {"valence": {"O 2p": 0.96, "La 5p": 0.011, "La 5d": 0.019, "La 4f": 0.006}, "conduction": {"O 2p": 0.022, "Sc 3d": 0.63, "La 5d": 0.099, "La 4f": 0.249}}, "gap_eV": {"r²SCAN": 4.437, "HSE06": 5.776, "dielectric-dependent hybrid": 6.172, "that hybrid with spin–orbit coupling": 6.168}, "structure_before_relaxing_A": {"symbols": ["O", "O", "O", "O", "O", "O", "O", "O", "O", "O", "O", "O", "Sc", "Sc", "Sc", "Sc", "La", "La", "La", "La"], "cell": [[5.733, 0.0, 0.0], [0.0, 5.733, 0.0], [0.0, 0.0, 8.107]], "positions": [[1.289925, 1.576575, -0.202692], [4.156425, 1.289925, 0.202692], [1.576575, 4.443075, -0.202692], [4.443075, 4.156425, 0.202692], [0.286626, 0.0, 2.02675], [2.579874, 2.8665, 2.02675], [1.289925, 1.576575, 4.256192], [4.156425, 1.289925, 3.850808], [1.576575, 4.443075, 4.256192], [4.443075, 4.156425, 3.850808], [-0.286626, 0.0, 6.08025], [3.153126, 2.8665, 6.08025], [0.0, 0.0, 0.0], [2.8665, 2.8665, 0.0], [0.0, 0.0, 4.0535], [2.8665, 2.8665, 4.0535], [2.8665, 0.0, 2.02675], [0.0, 2.8665, 2.02675], [2.8665, 0.0, 6.08025], [0.0, 2.8665, 6.08025]]}, "structure_after_relaxing_A": {"symbols": ["O", "O", "O", "O", "O", "O", "O", "O", "O", "O", "O", "O", "Sc", "Sc", "Sc", "Sc", "La", "La", "La", "La"], "cell": [[5.733, 0.0, 0.0], [0.0, 5.733, 0.0], [0.0, 0.0, 8.097501]], "positions": [[1.182107, 1.69116, 7.6738], [4.048607, 1.17534, 0.423701], [1.684393, 4.55766, 7.6738], [4.550893, 4.04184, 0.423701], [0.56364, 0.175148, 2.024375], [2.30286, 3.041648, 2.024375], [1.182107, 1.69116, 4.472452], [4.048607, 1.17534, 3.625049], [1.684393, 4.55766, 4.472452], [4.550893, 4.04184, 3.625049], [5.16936, -0.175148, 6.073126], [3.43014, 2.691352, 6.073126], [0.0, 0.0, -0.0], [2.8665, 2.8665, -0.0], [0.0, 0.0, 4.048751], [2.8665, 2.8665, 4.048751], [2.921745, -0.229547, 2.024375], [-0.055245, 2.636953, 2.024375], [2.811255, 0.229547, 6.073126], [0.055245, 3.096047, 6.073126]]}}], "superlattice": {"thicknesses_A": {"CaSnO₃": 21.4, "LaScO₃": 26.3}, "atoms_held": [1, 3, 6, 8, 11, 14, 17, 20, 23, 26, 29, 31, 34, 36, 39, 42, 45, 48, 51, 53, 56, 59, 63, 66, 70, 73, 76, 79, 82, 85, 89, 92, 95, 98, 102, 105, 108, 111, 115, 118], "structure_before_relaxing_A": {"symbols": ["O", "O", "O", "O", "O", "O", "O", "O", "O", "O", "O", "O", "O", "O", "O", "O", "O", "O", "O", "O", "O", "O", "O", "O", "O", "O", "O", "O", "O", "O", "O", "O", "O", "Sn", "Sn", "Sn", "Sn", "Sn", "Sn", "Sn", "Sn", "Sn", "Sn", "Sn", "Ca", "Ca", "Ca", "Ca", "Ca", "Ca", "Ca", "Ca", "Ca", "Ca", "Ca", "O", "O", "O", "O", "O", "O", "O", "O", "O", "O", "O", "O", "O", "O", "O", "O", "O", "O", "O", "O", "O", "O", "O", "O", "O", "O", "O", "O", "O", "O", "O", "O", "O", "O", "O", "O", "O", "O", "O", "Sc", "Sc", "Sc", "Sc", "Sc", "Sc", "Sc", "Sc", "Sc", "Sc", "Sc", "Sc", "Sc", "La", "La", "La", "La", "La", "La", "La", "La", "La", "La", "La", "La", "La"], "cell": [[5.733, 0.0, 0.0], [0.0, 5.733, 0.0], [0.0, 0.0, 47.698392]], "positions": [[1.162211, 1.695775, 47.286593], [1.162211, 1.695775, 7.363297], [1.162211, 1.695775, 15.138393], [4.028711, 1.170725, 8.186895], [4.028711, 1.170725, 15.961991], [1.704289, 4.562275, 47.286593], [1.704289, 4.562275, 7.363297], [1.704289, 4.562275, 15.138393], [4.570789, 4.037225, 8.186895], [4.570789, 4.037225, 15.961991], [0.599198, 0.22941, 1.943774], [0.599198, 0.22941, 9.71887], [0.599198, 0.22941, 17.493966], [2.267302, 3.09591, 1.943774], [2.267302, 3.09591, 9.71887], [2.267302, 3.09591, 17.493966], [1.162211, 1.695775, 4.299347], [1.162211, 1.695775, 12.074443], [1.162211, 1.695775, 19.849539], [4.028711, 1.170725, 3.475749], [4.028711, 1.170725, 11.250845], [4.028711, 1.170725, 19.025941], [1.704289, 4.562275, 4.299347], [1.704289, 4.562275, 12.074443], [1.704289, 4.562275, 19.849539], [4.570789, 4.037225, 3.475749], [4.570789, 4.037225, 11.250845], [4.570789, 4.037225, 19.025941], [5.133802, 5.50359, 5.831322], [5.133802, 5.50359, 13.606418], [3.465698, 2.63709, 5.831322], [3.465698, 2.63709, 13.606418], [3.465698, 2.63709, 21.381514], [-0.0, -0.0, -0.0], [-0.0, -0.0, 7.775096], [-0.0, -0.0, 15.550192], [2.8665, 2.8665, 7.775096], [2.8665, 2.8665, 15.550192], [-0.0, -0.0, 3.887548], [-0.0, -0.0, 11.662644], [-0.0, -0.0, 19.43774], [2.8665, 2.8665, 3.887548], [2.8665, 2.8665, 11.662644], [2.8665, 2.8665, 19.43774], [2.927768, 5.45929, 1.943774], [2.927768, 5.45929, 9.71887], [2.927768, 5.45929, 17.493966], [5.671732, 2.59279, 1.943774], [5.671732, 2.59279, 9.71887], [5.671732, 2.59279, 17.493966], [2.805232, 0.27371, 5.831322], [2.805232, 0.27371, 13.606418], [0.061268, 3.14021, 5.831322], [0.061268, 3.14021, 13.606418], [0.061268, 3.14021, 21.381514], [1.182107, 1.69116, 22.982188], [1.182107, 1.69116, 31.079689], [1.182107, 1.69116, 39.17719], [4.048607, 1.17534, 23.82959], [4.048607, 1.17534, 31.927091], [4.048607, 1.17534, 40.024592], [4.048607, 1.17534, 0.423701], [1.684393, 4.55766, 22.982188], [1.684393, 4.55766, 31.079689], [1.684393, 4.55766, 39.17719], [4.550893, 4.04184, 23.82959], [4.550893, 4.04184, 31.927091], [4.550893, 4.04184, 40.024592], [4.550893, 4.04184, 0.423701], [0.56364, 0.175148, 25.430264], [0.56364, 0.175148, 33.527765], [0.56364, 0.175148, 41.625266], [2.30286, 3.041648, 25.430264], [2.30286, 3.041648, 33.527765], [2.30286, 3.041648, 41.625266], [1.182107, 1.69116, 27.878341], [1.182107, 1.69116, 35.975842], [1.182107, 1.69116, 44.073343], [4.048607, 1.17534, 27.030938], [4.048607, 1.17534, 35.128439], [4.048607, 1.17534, 43.22594], [1.684393, 4.55766, 27.878341], [1.684393, 4.55766, 35.975842], [1.684393, 4.55766, 44.073343], [4.550893, 4.04184, 27.030938], [4.550893, 4.04184, 35.128439], [4.550893, 4.04184, 43.22594], [5.16936, 5.557852, 21.381514], [5.16936, 5.557852, 29.479015], [5.16936, 5.557852, 37.576516], [5.16936, 5.557852, 45.674017], [3.43014, 2.691352, 29.479015], [3.43014, 2.691352, 37.576516], [3.43014, 2.691352, 45.674017], [-0.0, -0.0, 23.405889], [-0.0, -0.0, 31.50339], [-0.0, -0.0, 39.600891], [2.8665, 2.8665, 23.405889], [2.8665, 2.8665, 31.50339], [2.8665, 2.8665, 39.600891], [2.8665, 2.8665, -0.0], [-0.0, -0.0, 27.45464], [-0.0, -0.0, 35.552141], [-0.0, -0.0, 43.649642], [2.8665, 2.8665, 27.45464], [2.8665, 2.8665, 35.552141], [2.8665, 2.8665, 43.649642], [2.921745, 5.503453, 25.430264], [2.921745, 5.503453, 33.527765], [2.921745, 5.503453, 41.625266], [5.677755, 2.636953, 25.430264], [5.677755, 2.636953, 33.527765], [5.677755, 2.636953, 41.625266], [2.811255, 0.229547, 21.381514], [2.811255, 0.229547, 29.479015], [2.811255, 0.229547, 37.576516], [2.811255, 0.229547, 45.674017], [0.055245, 3.096047, 29.479015], [0.055245, 3.096047, 37.576516], [0.055245, 3.096047, 45.674017]]}, "structure_after_relaxing_A": {"symbols": ["O", "O", "O", "O", "O", "O", "O", "O", "O", "O", "O", "O", "O", "O", "O", "O", "O", "O", "O", "O", "O", "O", "O", "O", "O", "O", "O", "O", "O", "O", "O", "O", "O", "Sn", "Sn", "Sn", "Sn", "Sn", "Sn", "Sn", "Sn", "Sn", "Sn", "Sn", "Ca", "Ca", "Ca", "Ca", "Ca", "Ca", "Ca", "Ca", "Ca", "Ca", "Ca", "O", "O", "O", "O", "O", "O", "O", "O", "O", "O", "O", "O", "O", "O", "O", "O", "O", "O", "O", "O", "O", "O", "O", "O", "O", "O", "O", "O", "O", "O", "O", "O", "O", "O", "O", "O", "O", "O", "O", "Sc", "Sc", "Sc", "Sc", "Sc", "Sc", "Sc", "Sc", "Sc", "Sc", "Sc", "Sc", "Sc", "La", "La", "La", "La", "La", "La", "La", "La", "La", "La", "La", "La", "La"], "cell": [[5.733, 0.0, 0.0], [0.0, 5.733, 0.0], [0.0, 0.0, 47.698392]], "positions": [[1.190889, 1.609628, 47.228772], [1.162211, 1.695775, 7.363297], [1.161843, 1.696026, 15.13828], [4.028711, 1.170725, 8.186895], [4.03359, 1.17298, 15.964869], [1.639987, 4.512145, 47.224171], [1.704289, 4.562275, 7.363297], [1.709997, 4.566589, 15.148362], [4.570789, 4.037225, 8.186895], [4.571922, 4.035231, 15.950944], [0.622857, 0.234891, 1.947663], [0.599198, 0.22941, 9.71887], [0.60191, 0.234926, 17.496794], [2.286386, 3.102109, 1.964656], [2.267302, 3.09591, 9.71887], [2.256789, 3.082531, 17.493709], [1.162213, 1.701144, 4.312487], [1.162211, 1.695775, 12.074443], [1.182891, 1.665633, 19.894931], [4.04465, 1.182601, 3.463666], [4.028711, 1.170725, 11.250845], [4.01695, 1.152367, 19.027469], [1.704217, 4.575925, 4.322666], [1.704289, 4.562275, 12.074443], [1.685637, 4.53868, 19.844155], [4.577669, 4.054924, 3.461408], [4.570789, 4.037225, 11.250845], [4.539069, 4.053803, 18.964079], [5.128081, 5.5059, 5.835762], [5.133802, 5.50359, 13.606418], [3.468337, 2.641493, 5.829059], [3.465698, 2.63709, 13.606418], [3.450298, 2.710642, 21.376625], [-0.009527, -0.035418, 0.018179], [0.0, 0.0, 7.775096], [0.001667, 3.9e-05, 15.549055], [2.8665, 2.8665, 7.775096], [2.86578, 2.863428, 15.548718], [0.007927, 0.009292, 3.893487], [0.0, 0.0, 11.662644], [-0.015652, -0.019218, 19.431279], [2.863897, 2.875573, 3.884667], [2.8665, 2.8665, 11.662644], [2.878502, 2.859877, 19.433911], [2.937564, 5.449692, 1.963433], [2.927768, 5.45929, 9.71887], [2.929147, 5.447857, 17.473189], [5.705806, 2.605993, 1.962089], [5.671732, 2.59279, 9.71887], [5.668408, 2.593495, 17.4826], [2.805299, 0.280307, 5.834285], [2.805232, 0.27371, 13.606418], [0.063726, 3.146465, 5.830702], [0.061268, 3.14021, 13.606418], [0.06673, 3.113966, 21.516555], [1.18212, 1.699219, 23.005438], [1.182107, 1.69116, 31.079689], [1.180647, 1.691, 39.181951], [4.024539, 1.158193, 23.78709], [4.048607, 1.17534, 31.927091], [4.04929, 1.173113, 40.026427], [4.028866, 1.08697, 0.33299], [1.717755, 4.591968, 23.06369], [1.684393, 4.55766, 31.079689], [1.685927, 4.557635, 39.180663], [4.548049, 4.052551, 23.843133], [4.550893, 4.04184, 31.927091], [4.551846, 4.040129, 40.0288], [4.628374, 3.979734, 0.328458], [0.550043, 0.184982, 25.436761], [0.56364, 0.175148, 33.527765], [0.56021, 0.168012, 41.623252], [2.313287, 3.034457, 25.438006], [2.30286, 3.041648, 33.527765], [2.306713, 3.036165, 41.622134], [1.189944, 1.6889, 27.887156], [1.182107, 1.69116, 35.975842], [1.181692, 1.677156, 44.055382], [4.052043, 1.178576, 27.03446], [4.048607, 1.17534, 35.128439], [4.048743, 1.161598, 43.234938], [1.687408, 4.559112, 27.875481], [1.684393, 4.55766, 35.975842], [1.684194, 4.549115, 44.050387], [4.556115, 4.04253, 27.035609], [4.550893, 4.04184, 35.128439], [4.556454, 4.03085, 43.244613], [5.199423, 5.500886, 21.380288], [5.169815, 5.558783, 29.482133], [5.16936, 5.557852, 37.576516], [5.198123, 5.572657, 45.685026], [3.433111, 2.692508, 29.483262], [3.43014, 2.691352, 37.576516], [3.403146, 2.687183, 45.669834], [0.014622, 0.003397, 23.421723], [0.0, 0.0, 31.50339], [-0.001044, -0.001548, 39.596641], [2.854073, 2.878765, 23.417673], [2.8665, 2.8665, 31.50339], [2.867813, 2.864256, 39.599278], [2.896471, 2.832086, 0.033185], [-0.000726, 0.005328, 27.457601], [0.0, 0.0, 35.552141], [0.009993, -0.012039, 43.632778], [2.872924, 2.866879, 27.458519], [2.8665, 2.8665, 35.552141], [2.861926, 2.858387, 43.649402], [2.920472, 5.502799, 25.43702], [2.921745, 5.503453, 33.527765], [2.921858, 5.497977, 41.623693], [5.684439, 2.647454, 25.416399], [5.677755, 2.636953, 33.527765], [5.681622, 2.633423, 41.62436], [2.812257, 0.242987, 21.510041], [2.810962, 0.230677, 29.477816], [2.811255, 0.229547, 37.576516], [2.803827, 0.220277, 45.663104], [0.056911, 3.097369, 29.475089], [0.055245, 3.096047, 37.576516], [0.037507, 3.061579, 45.668232]]}}, "run_times": ["r²SCAN relaxation of a strained layer in the DFT code, 4 runs (20 atoms): 32 to 60 s each on 16 vCPUs (AMD EPYC, Intel Xeon).", "r²SCAN bands and permittivity of a strained layer in the DFT code, 2 runs (20 atoms): 56 to 61 s each on 16 vCPUs (AMD EPYC).", "r²SCAN, HSE06, dielectric-dependent hybrid and spin–orbit levels of a strained layer in the DFT code, 2 runs (20 atoms): 91 to 133 s each on 16 vCPUs (AMD EPYC).", "r²SCAN relaxation of the superlattice (120 atoms): 156 s on 16 vCPUs (AMD EPYC)."]}